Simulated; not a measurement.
{"formula": "TiV2Ir5", "space_group": "Pbam", "property": "Mössbauer parameters", "of": {"nucleus": "193Ir"}, "method": {"name": "r²SCAN", "program": "dft", "known_error": "These runs use the DFT code's usual PAW data, as the ground state did."}, "notes": ["The hyperfine field rests on the calculated magnetic order, leaves out its orbital and dipolar parts, which can be as large, and isn't given as a value. It has hardly been tested at this nucleus, and may be several times off.", "Spin–orbit coupling is left out, which can move the gradients at and beside Ir. In our tests it moved some heavy elements' by next to nothing, and Bi's in Bi₂Se₃ by over half.", "The gradients are those of the magnetic state, whose order, uneven filling of the orbitals or slight distortion can give a site a gradient or an asymmetry that the structure's symmetry forbids."], "caution": "The crystal's structure or ground state is in some doubt; see the notes after the results.", "structure": {"cell": {"a": 5.423, "b": 10.805, "c": 3.86}, "sites": [["Ti", "2a", 0, 0, 0], ["V", "4h", 0.2107, 0.3641, 0.5], ["Ir", "2c", 0, 0.5, 0], ["Ir", "4g", 0.0216, 0.7505, 0], ["Ir", "4h", 0.2348, 0.1232, 0.5]], "relaxed_in": "r²SCAN", "starting_structure": "a calculated one from the Alexandria database"}, "values": {"sites": {"Ir1": {"isomer_shift_mm_per_s": 0.97, "quadrupole_splitting_mm_per_s": 1.3, "Vzz_1e21_V_per_m2": 8.39, "asymmetry": 0.2, "Vzz_axis": "at 47° to its shortest bond (to V)", "contact_hyperfine_field_T": null}, "Ir2": {"isomer_shift_mm_per_s": 0.9, "quadrupole_splitting_mm_per_s": 0.67, "Vzz_1e21_V_per_m2": 4.16, "asymmetry": 0.57, "Vzz_axis": "along c", "contact_hyperfine_field_T": null}, "Ir3": {"isomer_shift_mm_per_s": 0.9, "quadrupole_splitting_mm_per_s": 0.67, "Vzz_1e21_V_per_m2": 4.36, "asymmetry": 0.05, "Vzz_axis": "at 36° to its shortest bond (to V)", "contact_hyperfine_field_T": null}}, "mean_isomer_shift_mm_per_s": 0.92}, "ground_state": {"method": "r²SCAN", "program": "dft", "energy_above_hull_meV_per_atom": 85, "magnetic_order": "ferromagnetic"}, "notes_on_the_results": {"notes": ["The parameters are for atoms at rest. Velocities are for the γ ray of 73 keV. The splitting has the sign of eQVzz, for the ground level's tabulated quadrupole moment Q of +751 mb (Stone, IAEA, INDC(NDS)-0833, 2021). A site's number counts its element's sites in the structure's order.", "At Ir1 the calculation gives a contact hyperfine field of −19.4 T, counted as positive along the crystal's net spin moment.", "At Ir2 the calculation gives a contact hyperfine field of −16.2 T, counted as positive along the crystal's net spin moment.", "At Ir3 the calculation gives a contact hyperfine field of −17.2 T, counted as positive along the crystal's net spin moment.", "By Löwdin's projections in the DFT code, Ir1's d orbitals hold 7.94 electrons, and dxy + dx²−y² − (dxz + dyz)/2 − dz² is 0.00, with z along the axis of Vzz; Ir2's d orbitals hold 7.90 electrons, and dxy + dx²−y² − (dxz + dyz)/2 − dz² is +0.02, with z along the axis of Vzz; Ir3's d orbitals hold 7.94 electrons, and dxy + dx²−y² − (dxz + dyz)/2 − dz² is −0.05, with z along the axis of Vzz. These counts move charge from anions to cations, so they compare only between sites with like neighbours, and to about 0.03 electron. A positive imbalance makes Vzz more positive, but uneven p orbitals, which aren't counted, often outweigh it.", "The isomer shift is against Ir metal, from the density at the nucleus by a straight line that is fitted to the measured shifts of 7 sites. So few sites make the known error itself unsure, and five of them are complex ions, which we calculated in salts of our own choice.", "The remaining notes are on the crystal's structure and ground state.", "DFT often gives a metal weak moments that the real one lacks, so this one's may not be real."]}, "run_times": {"this_property": ["r²SCAN single point with electric field gradients (16 atoms, 840 k-points, spin-polarised): 1.9 min on 16 vCPUs (Intel Xeon).", "r²SCAN single point with electric field gradients on a coarser k-mesh as a check (16 atoms, 420 k-points, spin-polarised): 1.9 min on 16 vCPUs (Intel Xeon).", "r²SCAN single point (16 atoms, 420 k-points, spin-polarised): 2.2 min on 16 vCPUs (Intel Xeon).", "Together these used 95 vCPU-minutes."]}}